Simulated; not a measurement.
{"formula": "CdZnO2", "space_group": "P-4m2", "property": "phonon spectrum", "method": {"name": "harmonic phonons by finite displacements in r²SCAN", "program": "The DFT code for the forces and phonopy 4.13 for the interpolation, with our own scripts for the force constants and sums", "known_error": "In our tests of r²SCAN on insulators without moments, the highest optical frequency at Γ, without any longitudinal shift, was typically 1.3% from the measured one (91 crystals) and the entropy at 298 K 1.2% (62), with nine in ten within about 6 and 4%, but one soft polar mode was 30% too low."}, "notes": ["The force constants are from frozen waves at 10 distinct wavevectors, on a superlattice that is at least 13 Å across.", "The LO–TO splitting is from Born charges and ε∞ found by perturbation theory with r²SCAN.", "The sums over the modes are given whether or not the crystal survives to each temperature, and leave out anharmonicity and thermal expansion.", "An instability between the calculated wavevectors could be missed, as could a weak one to a uniform strain.", "The Debye temperature is that of a Debye spectrum with the same mean frequency, and can lie far from the usual one, which rests on the sound waves.", "The dispersion's lines are in the reciprocal axes of the conventional cell, and run from Γ up to the wave that doubles the primitive cell. A point with * is interpolated, which is least sure for the lowest branches, and can make a real mode imaginary. At ζ = 0 the longitudinal modes have their shift for that direction.", "The remaining notes are on the crystal's structure and ground state.", "The gap of an oxide of Zn, Cd, In or tetravalent Sn in r²SCAN is often half the real one."], "caution": "The crystal's structure or ground state is in some doubt; see the notes after the results.", "values": {"has_imaginary_modes": false, "highest_frequency_cm-1": 522, "optical_frequencies_at_gamma_cm-1": [97, 97, 228, 352, 352, 375, 437, 437, 510], "frequencies_at_zone_boundary_cm-1": {"R": [51, 53, 74, 77, 204, 239, 377, 392, 405, 409, 504, 515], "Z": [52, 52, 94, 94, 138, 176, 380, 380, 418, 418, 511, 522], "X": [55, 80, 114, 118, 178, 213, 378, 410, 428, 458, 485, 510], "M": [80, 93, 93, 128, 229, 229, 429, 435, 440, 440, 488, 513], "A": [104, 115, 115, 136, 216, 216, 442, 442, 453, 454, 467, 502]}, "dispersion_cm-1": {"(ζ, 0, 0)": {"ζ = 0": [0, 0, 0, 97, 98, 228, 352, 375, 428, 437, 486, 510], "ζ = 1/8*": [15, 37, 61, 95, 114, 223, 355, 379, 434, 439, 490, 507], "ζ = 1/4*": [32, 71, 91, 104, 146, 213, 364, 393, 426, 460, 487, 508], "ζ = 3/8*": [47, 85, 98, 121, 171, 210, 373, 413, 415, 470, 479, 511], "ζ = 1/2": [55, 80, 114, 118, 178, 213, 378, 410, 428, 458, 485, 510]}, "(ζ, ζ, 0)": {"ζ = 0": [0, 0, 0, 97, 98, 228, 352, 375, 428, 437, 486, 510], "ζ = 1/8*": [32, 40, 78, 112, 115, 219, 364, 383, 439, 442, 491, 505], "ζ = 1/4": [68, 76, 105, 138, 163, 208, 390, 402, 449, 461, 479, 513], "ζ = 3/8*": [82, 92, 101, 133, 210, 220, 414, 424, 448, 450, 485, 515], "ζ = 1/2": [80, 93, 93, 128, 229, 229, 429, 435, 440, 440, 488, 513]}, "(0, 0, ζ)": {"ζ = 0": [0, 0, 0, 97, 97, 228, 352, 352, 437, 437, 500, 510], "ζ = 1/8*": [12, 12, 41, 97, 97, 223, 355, 355, 435, 435, 502, 512], "ζ = 1/4*": [28, 28, 81, 97, 97, 210, 364, 364, 430, 430, 505, 516], "ζ = 3/8*": [45, 45, 95, 95, 117, 190, 374, 374, 422, 422, 509, 520], "ζ = 1/2": [52, 52, 94, 94, 138, 176, 380, 380, 418, 418, 511, 522]}}, "density_of_states": {"bin_width_cm-1": 40, "percent_of_modes": [1, 11, 17, 6, 6, 9, 0, 0, 0, 10, 16, 8, 16, 0]}, "mean_frequency_cm-1": 284, "mean_frequency_by_element_cm-1": {"Cd": 122, "Zn": 176, "O": 419}, "debye_temperature_of_the_mean_frequency_K": 545, "widest_gap_cm-1": 113, "branch_groups": [{"branches": 6, "range_cm-1": [0, 239], "kinetic_energy_percent": {"Cd": 47, "Zn": 45}}, {"branches": 6, "range_cm-1": [352, 522], "kinetic_energy_percent": {"O": 92}}], "zero_point_energy_meV_per_atom": 52.9, "vibrational_free_energy_meV_per_atom": {"50 K": 52, "100 K": 49, "200 K": 35, "298 K": 13, "600 K": -95, "1000 K": -294}, "vibrational_entropy_J_per_K_mol_atoms": {"50 K": 3.2, "100 K": 8.7, "200 K": 18.2, "298 K": 25.8, "600 K": 41.5, "1000 K": 53.8}, "isochoric_heat_capacity_J_per_K_mol_atoms": {"50 K": 5.6, "100 K": 10.4, "200 K": 17.2, "298 K": 20.6, "600 K": 23.7, "1000 K": 24.5}, "isochoric_specific_heat_at_298_K_J_per_g_K": 0.394, "mean_on_site_force_constant_N_per_m": {"Cd": 156, "Zn": 158, "O": 176}, "rms_displacement_along_one_axis_at_298_K_Å": {"Cd": 0.112, "Zn": 0.104, "O": 0.105}, "rms_displacement_along_one_axis_at_0_K_Å": {"Cd": 0.042, "Zn": 0.045, "O": 0.057}, "rms_displacement_by_axis_at_298_K_Å": {"Cd": {"c": 0.109, "perpendicular to c": 0.113}, "Zn": {"c": 0.106, "perpendicular to c": 0.103}, "O": {"c": 0.107, "perpendicular to c": 0.104}}}, "structure": {"cell": {"a": 3.363, "c": 4.9}, "sites": [["Cd", "1a", 0, 0, 0], ["Zn", "1c", 0.5, 0.5, 0.5], ["O", "2g", 0, 0.5, 0.2851]], "relaxed_in": "r²SCAN", "starting_structure": "a calculated one from the Alexandria database"}, "ground_state": {"method": "r²SCAN", "program": "dft", "energy_above_hull_meV_per_atom": 74, "magnetic_order": "none"}, "notes_on_the_results": {"notes": ["The optical frequencies at Γ are without the shift of the longitudinal modes, which takes none above the highest.", "The zone's boundary is listed only where a wave doubles the cell. The softest mode there has 92% of its kinetic energy on Cd, and moves the atoms mostly perpendicular to c. Cd moves furthest.", "The remaining notes are on the crystal's structure and ground state.", "Another structure of this formula, one from Alexandria in space group Pna2_1, lies 33 meV per atom below the crystal."]}, "run_times": {"this_property": ["r²SCAN single point, 7 runs (4 atoms, 864 k-points): 11 to 23 s each on 4 vCPUs (AMD EPYC), summing to 2.3 min.", "r²SCAN single point, 37 runs: from 11 s (8 atoms, 432 k-points) to 33 s (16 atoms, 216 k-points) on 16 vCPUs (AMD EPYC), summing to 11 min.", "r²SCAN DFPT permittivity and Born charges with their ground state (4 atoms, 640 k-points, further k-points of its own for the field's response): 57 s on 4 vCPUs (AMD EPYC).", "phonopy, phonon spectrum and thermal properties from given force constants (4 atoms): 2 s on 4 vCPUs (Intel Xeon).", "phonopy, phonon density of states from given force constants (4 atoms): 1 s on 4 vCPUs (Intel Xeon).", "phonopy, phonon dispersion from given force constants (4 atoms): 2 s on 4 vCPUs (Intel Xeon).", "Together these used 3.2 vCPU-hours."]}}